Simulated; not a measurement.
{"formula": "InSn2Bi", "space_group": "Fm-3m", "property": "relaxed structure and formation energy", "method": {"name": "r²SCAN+rVV10", "program": "our DFT code"}, "notes": ["A learned potential took the relaxation's first steps, and DFT finished it. No distortion of lower symmetry was looked for, except any that an order of spins or orbitals brings, so the crystal may be unstable against one.", "The values with spin–orbit coupling rest on a further run, with no atom moved. All the others leave it out. In our tests on six compounds, our DFT code and VASP differed by 0.01 eV per atom on average in the coupling's effect on the formation energy.", "The hull is built from a list of measured and predicted phases of these elements, in the same method. Most of those were relaxed by a learned potential and then loosely by DFT, which in a few left the potential's cell as it was.", "Without spin–orbit coupling, which lowers free atoms of Tl, Pb, Bi and Po, the cohesive energy is too high.", "The formation energy is relative to fcc In, grey Sn and rhombohedral Bi.", "Our list of phases has no other structure of this formula, so none was compared."], "caution": "Some of these results are doubtful; see the notes after them.", "structure": {"cell": {"a": 7.627}, "sites": [["In", "4a", 0, 0, 0], ["Sn", "8c", 0.25, 0.25, 0.25], ["Bi", "4b", 0.5, 0.5, 0.5]], "relaxed_in": "r²SCAN+rVV10", "before_relaxation": {"source": "a calculated one from the Alexandria database", "space_group": "Fm-3m", "cell": {"a": 7.752}, "sites": [["In", "4a", 0, 0, 0], ["Sn", "8c", 0.25, 0.25, 0.25], ["Bi", "4b", 0.5, 0.5, 0.5]]}}, "values": {"formation_energy_eV_per_atom": 0.162, "energy_above_hull_meV_per_atom": 182, "cohesive_energy_eV_per_atom": 2.87, "band_gap_eV": 0.0, "states_at_fermi_level_per_eV_per_atom": null, "unenhanced_sommerfeld_coefficient_mJ_per_K2_per_mol_of_atoms": null, "density_g_per_cm3": 8.4, "volume_Å3_per_atom": 27.73, "magnetic_order": "none", "formation_energy_with_spin_orbit_eV_per_atom": 0.173, "band_gap_with_spin_orbit_eV": 0.0, "states_at_fermi_level_with_spin_orbit_per_eV_per_atom": null, "dimensions_of_bonding": 3, "is_polar": false, "nearest_neighbours_Å": {"In–Sn": 3.3, "Sn–Bi": 3.3}, "neighbours": {"In": "8 Sn at 3.30 Å [cube]", "Sn": "4 In at 3.30 Å and 4 Bi at 3.30 Å", "Bi": "8 Sn at 3.30 Å [cube]"}, "shortest_distances_of_other_pairs_Å": {"In–Bi": 3.81, "Sn–Sn": 3.81}, "lowest_mixture_of_other_formulas": [{"formula": "InBi", "space_group": "F-43m", "share_of_atoms": 0.5, "formation_energy_eV_per_atom": -0.04, "structure_is_from": "the Materials Project"}, {"formula": "Sn", "share_of_atoms": 0.5}], "energy_above_that_mixture_meV_per_atom": 182}, "notes_on_the_results": {"notes": ["In a separate calculation of its elastic constants at 0 K, a strain lowered the structure's energy, so it came out mechanically unstable. These values are for it undistorted.", "The InBi in the mixture lies 13 meV per atom below a measured form, which is in space group P4/nmm (COD 9008957).", "No moments survive from a start with parallel spins.", "No value is given for the states at the Fermi level or the Sommerfeld coefficient, since the k-mesh may be too coarse for them."], "on_the_method": {"known_error": "On compounds with a large volume per atom in our tests, it missed measured formation enthalpies by 0.06 eV per atom and volumes by 1.7% on average. Its competing phases and elements may have used any of our builds. Put on one zero, their energies agreed within 0.13 meV per atom in nine of ten, but about one magnetic run in fifty ended in another state."}}, "run_times": {"relaxation_and_ground_state": ["The learned potential PET-MAD, first guess at the structure, which DFT may not use (4 atoms): 17 s on 4 vCPUs (AMD EPYC).", "Our DFT code, r²SCAN+rVV10 single point, 3 runs (4 atoms): from 6 s (5×5×5 k-mesh, spin-polarised) to 7 s (7×7×7 k-mesh, spin-polarised, light settings) on 4 vCPUs (Intel Xeon), summing to 19 s.", "Our DFT code, r²SCAN+rVV10 relaxation (4 atoms, 7×7×7 k-mesh, 5 steps): 8 s on 4 vCPUs (Intel Xeon).", "Our DFT code, r²SCAN+rVV10 relaxation (4 atoms, 2,000 k-points, 4 steps): 9 s on 16 vCPUs (Intel Xeon).", "Our DFT code, r²SCAN+rVV10 single point with band energies (4 atoms, 432 k-points, bands at 72 k-points): 7 s on 4 vCPUs (Intel Xeon).", "Our DFT code, r²SCAN+rVV10 single point with density of states (4 atoms, 11×11×11 k-mesh): 8 s on 4 vCPUs (Intel Xeon).", "Our DFT code, r²SCAN+rVV10+SOC single point with density of states (4 atoms, 11×11×11 k-mesh): 12 s on 16 vCPUs (Intel Xeon).", "Together these used 9.5 vCPU-minutes."]}}